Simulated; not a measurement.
{"formula": "Y5Pd2Sn", "space_group": "I4/mcm", "property": "Mössbauer parameters", "of": {"nucleus": "119Sn"}, "method": {"name": "r²SCAN", "program": "dft", "known_error": "In our tests its isomer shifts missed 27 measured ones by 0.12 mm/s on average, and its splittings were typically a quarter off, and too large for tin(II)."}, "notes": ["The parameters are for atoms at rest. Velocities are for the γ ray of 23.87 keV. The splitting has the sign of eQVzz, for the excited level's tabulated quadrupole moment Q of −132 mb (Stone, IAEA, INDC(NDS)-0833, 2021).", "The isomer shift is against CaSnO₃ or SnO₂, from the density at the nucleus by a straight line that is fitted to the measured shifts of 27 sites. How well it ranks similar crystals hasn't been tested.", "Spin–orbit coupling is left out, which can move the gradients at and beside Sn. In our tests it moved some heavy elements' by next to nothing, and Bi's in Bi₂Se₃ by over half."], "structure": {"cell": {"a": 7.829, "c": 13.519}, "sites": [["Y", "4c", 0, 0, 0], ["Y", "16l", 0.1574, 0.6574, 0.1419], ["Pd", "8h", 0.3656, 0.8656, 0], ["Sn", "4a", 0, 0, 0.25]], "relaxed_in": "r²SCAN", "starting_structure": "a calculated one from the Alexandria database"}, "values": {"sites": {"Sn": {"isomer_shift_mm_per_s": 1.71, "quadrupole_splitting_mm_per_s": 0.14, "Vzz_1e21_V_per_m2": -1.75, "asymmetry": 0, "Vzz_axis": "along c (towards a neighbouring Y)"}}}, "ground_state": {"method": "r²SCAN", "program": "dft", "energy_above_hull_meV_per_atom": 17, "magnetic_order": "none"}, "notes_on_the_results": {"notes": ["By Löwdin's projections, Sn's valence shell holds 1.36 s and 3.43 p electrons, of which the p orbital along the axis of Vzz holds 1.16 electrons, and the two across it 1.14 each on average. These counts move charge from anions to cations, so they compare only between sites with like neighbours, and to about 0.03 electron. In our tests an imbalance of under 0.2 electron followed the gradient poorly. In a few test crystals an s electron was worth about +3.6 mm/s of shift, and a p electron −0.4."]}, "run_times": {"this_property": ["r²SCAN single point with electric field gradients, 2 runs (16 atoms): 11 s (245 k-points) and 16 s (432 k-points) on 16 vCPUs (AMD EPYC).", "r²SCAN single point (16 atoms, 245 k-points): 15 s on 16 vCPUs (AMD EPYC).", "Together these used 11 vCPU-minutes."]}}